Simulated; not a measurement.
{"formula": "ZnNi5Se8", "space_group": "F-43m", "property": "magnetic moments under pressure", "method": {"name": "r²SCAN, from cells of slightly less and more volume with the shape and atoms relaxed, at 0 K", "program": "dft", "known_error": "In our tests of r²SCAN on three strongly magnetic metals, the net moment's fall with pressure was within 12% of the measured one in two of them, but three times too small in YFe₂, and in 29 crystals whose d ln m/d ln V was 1 or more, another meta-GGA found no magnetic order in half, and typically differed by a factor of two in the rest."}, "notes": ["The remaining notes are on the crystal's structure and ground state.", "Without a U, r²SCAN can turn an insulating sulfide or selenide with moments into a metal, as r²SCAN did GaV₄S₈ in our tests, though most such metals had no gap in HSE06 either.", "r²SCAN can give a metal moments that are too large, or that the real one lacks, and can choose the wrong order."], "values": {"log_moment_slope_with_log_volume": 2.62, "hydrostatic_bulk_modulus_GPa": 82.5}, "structure": {"cell": {"a": 10.124}, "sites": [["Zn", "4a", 0, 0, 0], ["Ni", "4c", 0.25, 0.25, 0.25], ["Ni", "16e", 0.624, 0.624, 0.624], ["Se", "16e", 0.3838, 0.3838, 0.3838], ["Se", "16e", 0.863, 0.863, 0.863]], "relaxed_in": "r²SCAN", "starting_structure": "a calculated one from the Alexandria database"}, "ground_state": {"method": "r²SCAN", "program": "dft", "energy_above_hull_meV_per_atom": 46, "magnetic_order": "ferrimagnetic"}, "notes_on_the_results": {"notes": ["With 2% less and more volume (steps of 0.02 in ln V), and the shape and atoms relaxed, in the same magnetic order, the pressure changes by +1.73 and −1.57 GPa, which is a bulk modulus of 82.5 GPa.", "The integral of the spin density's size, which is 0.34 μB per atom, changes by −5.38% when squeezed and by +5.09% when stretched, so d ln m/d ln V is 2.62. The net moment changes by +0.019 and −0.022 μB per formula unit."]}, "run_times": {"this_property": ["r²SCAN relaxation in a fixed cell, 3 runs (14 atoms, 7×7×7 k-mesh, spin-polarised, 3 steps): 55 to 64 s each on 16 vCPUs (Intel Xeon), summing to 3.0 min."]}}